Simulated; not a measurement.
{"formula": "C6H4Ag2N4", "space_group": "P2_1/c", "property": "band gap under pressure", "method": {"name": "r²SCAN+rVV10, from cells of slightly less and more volume with the shape and atoms relaxed, at 0 K", "program": "dft", "known_error": "In our tests of r²SCAN on nine mostly stiff crystals without moments, the gap's dE/d ln V was on average 1.0 eV from the measured one and its dE/dP 7 meV per GPa, though a soft crystal's error per GPa can be many times that."}, "notes": ["Its molecules, chains or layers are only weakly bound to one another, so the modulus, and any slope per GPa, is rough.", "The remaining notes are on the crystal's structure and ground state.", "The gap in r²SCAN+rVV10 is typically 20 to 30% too narrow, by our tests."], "values": {"gap_slope_with_pressure_meV_per_GPa": -76.3, "gap_slope_with_log_volume_eV": 1.5, "least_direct_gap_slope_with_log_volume_eV": 1.43, "hydrostatic_bulk_modulus_GPa": 19.7}, "structure": {"cell": {"a": 9.219, "b": 5.919, "c": 6.381, "beta": 95.72}, "sites": [["Ag", "4e", 0.0027, 0.1963, 0.1777], ["C", "4e", 0.3305, 0.6938, 0.9821], ["C", "4e", 0.3353, 0.15, 0.3497], ["C", "4e", 0.424, 0.5106, 0.9605], ["N", "4e", 0.197, 0.6445, 0.8921], ["N", "4e", 0.2001, 0.0671, 0.3085], ["H", "4e", 0.3526, 0.6448, 0.5572], ["H", "4e", 0.3611, 0.1823, 0.7984]], "relaxed_in": "r²SCAN+rVV10", "starting_structure": "a measured one from the Crystallography Open Database"}, "ground_state": {"method": "r²SCAN+rVV10", "program": "dft", "energy_above_hull_meV_per_atom": 310, "band_gap_eV": 2.78, "magnetic_order": "none"}, "notes_on_the_results": {"notes": ["With 2% less and more volume (steps of 0.02 in ln V), and the shape and atoms relaxed, the pressure changes by +0.42 and −0.37 GPa, which is a bulk modulus of 19.7 GPa. Each 1% of volume changes a by 0.19%, b by 0.59% and c by 0.29%, and the angles too.", "The r²SCAN+rVV10 gap changes by −29 meV when squeezed and by +31 meV when stretched, so dE/d ln V is 1.50 eV and dE/dP is −76.3 meV per GPa.", "The least direct gap changes by −28 meV when squeezed and by +29 meV when stretched, so its dE/d ln V is 1.43 eV and its dE/dP is −72.6 meV per GPa.", "The remaining notes are on the crystal's structure and ground state.", "Its volume ends 6% smaller than in the measured structure from which it began. The calculation leaves out thermal and zero-point expansion."]}, "run_times": {"this_property": ["r²SCAN+rVV10 relaxation in a fixed cell, 9 runs (32 atoms, 120 k-points): from 18 s (3 steps) to 53 s (8 steps) on 16 vCPUs (AMD EPYC), summing to 4.8 min.", "r²SCAN+rVV10 single point with band energies, 3 runs (32 atoms, 24 k-points, bands at 45 k-points): 10 to 13 s each on 16 vCPUs (AMD EPYC), summing to 34 s.", "Together these used 86 vCPU-minutes."]}}